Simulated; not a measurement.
{"formula": "Ba5Ta2O9(O2)", "space_group": "C2/c", "property": "vacancy", "of": {"defect": "O vacancy", "site": ["O", "8f", 0.1055, 0.4635, 0.5008], "charge": 0}, "method": {"name": "r²SCAN supercell, relaxed in a fixed cell", "program": "dft", "known_error": "In 25 pure metals the vacancy's energy was 0.3 eV from the measured one on average and up to 1.1 eV off, and O's in twelve oxides 0.8 eV and up to 1.9; no alloy or metallic compound was checked, and of magnetic compounds only two oxides, whose O vacancies were 0.3 and 0.9 eV too high."}, "notes": ["It is in a supercell of 108 atoms that repeats every 10.5 Å.", "In the compound the chemical potential of O is at most its element's, and wherever it is lower, the vacancy costs less by as much.", "Only the neutral defect was calculated, though in a crystal with a gap a charged one may cost less.", "An element's sites are numbered in the order in which the structure lists them.", "The values leave out spin–orbit coupling.", "The remaining notes are on the crystal's structure and ground state.", "In a wide-gap oxide of Ti, V, Nb, Ta, Mo or W, the gap in r²SCAN is typically 0 to 15% below the measured edge of absorption, by our tests."], "structure": {"cell": {"a": 6.081, "b": 10.473, "c": 18.379, "beta": 91.6}, "sites": [["Ba", "4e", 0, 0.1628, 0.25], ["Ba", "8f", 0.0013, 0.4992, 0.3615], ["Ba", "8f", 0.0102, 0.1641, 0.4771], ["Ta", "8f", 0.0086, 0.1674, 0.6702], ["O", "4e", 0, 0.6859, 0.25], ["O", "8f", 0.0271, 0.0067, 0.6234], ["O", "8f", 0.1055, 0.4635, 0.5008], ["O", "8f", 0.2069, 0.2438, 0.8925], ["O", "8f", 0.2187, 0.0972, 0.757], ["O", "8f", 0.2403, 0.256, 0.3722]], "relaxed_in": "r²SCAN", "starting_structure": "a guess, made by putting other elements into another crystal's structure, and relaxing or resizing it with learned potentials"}, "values": {"formation_energy_with_its_atom_put_in_its_element_eV": 0.97, "the_same_with_no_atom_moved_eV": 1.37, "element_as": "O₂ molecules", "change_of_net_moment_muB": 0.0}, "ground_state": {"method": "r²SCAN", "program": "dft", "energy_above_hull_meV_per_atom": 0, "magnetic_order": "none"}, "notes_on_the_results": {"notes": ["Of the sites that DFT relaxed, the cheapest is O3.", "Relaxing moves the nearest atom, O, by 0.03 Å outwards. The only distance that shortens by 0.4 Å or more, to under 3.6 Å, is Ba–O, from 3.22 to 2.74 Å.", "The crystal's gap in r²SCAN is 3.54 eV, and the vacancy leaves no level deep in it, and no free electrons or holes.", "A learned potential (PET-OMat) gave DFT its first guess, and found no other low minimum by pushing the atoms around this vacancy. From the undistorted crystal, DFT reached the same energy. Further sites were relaxed only with that potential, which puts O2, O5, O6 and 2 more higher, though it can misrank them."]}, "run_times": {"this_property": ["The learned potential PET-OMat, relaxations of a supercell with a vacancy (107 atoms, 6 defect positions): 3.8 min on 16 vCPUs (Intel Xeon).", "r²SCAN relaxation in a fixed cell, 3 runs (3 k-points): from 40 s (108 atoms, 6 steps) to 61 s (107 atoms, 8 steps) on 16 vCPUs (AMD EPYC), summing to 2.5 min.", "r²SCAN single point, 8 runs: from 13 s (36 atoms, 45 k-points) to 85 s (108 atoms, 15 k-points) on 16 vCPUs (AMD EPYC), summing to 6.0 min.", "r²SCAN single point (36 atoms, 9 k-points): 14 s on 4 vCPUs (AMD EPYC).", "Together these used 3.3 vCPU-hours.", "Its runs, timed or not, include those on the perfect crystal, but not any shared ones behind its element's energy."]}}